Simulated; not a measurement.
{"formula": "MgIn2Te2Se2", "space_group": "C2", "property": "large polarons", "method": {"name": "r²SCAN+rVV10, by Fröhlich's model and Feynman's solution of it, from the band masses, the Born charges and the vibrations at Γ, with the response to a field in r²SCAN", "program": "dft", "known_error": "In our tests on six simple semiconductors and halides, the electrons' coupling lay within 20% of the value that follows from measurements in five (listed by Devreese, arXiv:cond-mat/0004497) and was half of it in CuCl (whose measured phonon we took from memory), and holes, edges of d or f bands and compounds of Pb, Bi or Po weren't tested."}, "notes": ["Spin–orbit coupling is left out. Where an edge is made of the levels of In or Te or Se, other than s levels, it can change that carrier's mass severalfold, and the other values change with the mass.", "Masses are in electron masses, at the polar phonons' energy from each band edge, and α is the Fröhlich coupling. The model leaves out short-range forces, which can trap a carrier whatever its α.", "The remaining notes are on the crystal's structure and ground state.", "The gap in r²SCAN+rVV10 is typically 20 to 30% too narrow, by our tests.", "With spin–orbit coupling a gap in r²SCAN+rVV10 is usually too narrow, so it needn't be nearer the real one than the gap without."], "values": {"electron_frohlich_coupling": 0.466, "electron_polaron_binding_meV": 11, "electron_polaron_mass_m_e": 0.2, "hole_frohlich_coupling": 0.894, "hole_polaron_binding_meV": 22, "hole_polaron_mass_m_e": 0.5, "mean_longitudinal_polar_phonon_meV": 24}, "structure": {"cell": {"a": 8.548, "b": 11.88, "c": 6.066, "beta": 133.76}, "sites": [["Mg", "2a", 0, 0, 0], ["In", "2a", 0, 0.5098, 0], ["In", "2b", 0, 0.2686, 0.5], ["Te", "4c", 0.225, 0.6492, 0.5089], ["Se", "4c", 0.2443, 0.8795, 0.9829]], "relaxed_in": "r²SCAN+rVV10", "starting_structure": "a calculated one, made by putting other elements into a structure from the Materials Project or the Crystallography Open Database and relaxing it with the learned potential PET-OMat"}, "ground_state": {"method": "r²SCAN+rVV10", "program": "dft", "energy_above_hull_meV_per_atom": 41, "magnetic_order": "none"}, "notes_on_the_results": {"notes": ["ε∞ is 6.80 and ε₀ is 9.78, and 1/ε∞ − 1/ε₀, as a mean over directions, is 0.0449. The longitudinal polar modes that screen most lie between 11 and 35 meV. One mean stands for them only roughly.", "Electrons, at Γ: the conductivity mass is 0.18, and α uses ⟨√m⟩² = 0.18. Summed over the polar modes, α is 0.47, and with a mean phonon of 24 meV the length √(ħ/2mω) is 29.4 Å. The polaron is bound by 11.3 meV, and its mass is 0.20.", "Holes, at Γ: the conductivity mass is 0.39, and α uses ⟨√m⟩² = 0.62. Summed over the polar modes, α is 0.89, and with a mean phonon of 24 meV the length √(ħ/2mω) is 16.1 Å. The polaron is bound by 21.6 meV, and its mass is 0.50. With the band's anisotropy, the coupling adds to the polaron's mass, to first order, as α = 1.44 would in a round band. By direction and band, the masses run from about 0.12 to 10 or more, so one mass stands for them only roughly.", "Each band within 0.12 eV of an edge is calculated out to 0.4 Å⁻¹ from it, and interpolated smoothly between the calculated directions. The conductivity mass is from the carriers' mean squared speed in those bands, by Boltzmann's weights. Their kT is set to two fifths of the phonons' energy, so that a parabolic band's current would be carried at that energy.", "For the coupling and the range of masses, a band is taken as a parabola in each direction, which understates α and the polaron's mass where it flattens further out. Where it doesn't reach the phonons' energy, the parabola is fitted where it comes nearest to that, and is rough. In the coupling, a split-off band counts by its Boltzmann factor at 300 K, or is left out if it's over 0.04 eV away and flat in some direction. A polaron's mass is the conductivity mass times the factor that Feynman's whole solution gives for the ellipsoid that best fits its band."]}, "run_times": {"this_property": ["r²SCAN+rVV10 finite-difference Γ-point phonons with their ground state (7 atoms, 75 k-points): 67 s on 16 vCPUs (AMD EPYC).", "r²SCAN DFPT permittivity and Born charges with their ground state (7 atoms, 75 k-points, 360-point k-mesh for the density and further k-points of its own for the field's response): 89 s on 16 vCPUs (AMD EPYC).", "r²SCAN+rVV10 single point with band energies (7 atoms, 45 k-points, bands at 105 k-points): 12 s on 16 vCPUs (AMD EPYC).", "r²SCAN+rVV10 single point with band energies (7 atoms, 45 k-points, bands at 5 k-points): 10 s on 4 vCPUs (Intel Xeon).", "r²SCAN+rVV10 single point with band energies (7 atoms, 45 k-points, bands at 169 k-points): 50 s on 4 vCPUs (Intel Xeon).", "Together these used 49 vCPU-minutes."]}}